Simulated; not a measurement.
{"formula": "HfNiSn", "space_group": "F-43m", "property": "the elastic constants, and the bulk, shear and Young's moduli, in a hybrid", "method": {"name": "small strains in a hybrid, starting from the crystal as relaxed in PBE0", "program": "dft", "run_in": "PBE0", "as_run": ["The DFT code strained the relaxed crystal in PBE0. Its stresses are corrected for a coarse k-mesh by runs of r²SCAN."], "in_general": "The crystal is strained slightly along each independent direction, in the hybrid that relaxed it and its own magnetic order. Each cell's atoms are relaxed on a coarse k-mesh, and r²SCAN's change of stress on a fine one corrects for that, except in a magnetic or correlated insulator, or where a strain nearly closes r²SCAN's gap. The moduli are Hill's means at 0 K. The DFT code relaxes the crystal and each strained cell's atoms, and gives the stresses. Our own scripts combine them and fit the constants."}, "notes": ["The DFT code strained the relaxed crystal in PBE0. Its stresses are corrected for a coarse k-mesh by runs of r²SCAN."], "values": {"bulk_modulus_in_GPa": 140, "shear_modulus_in_GPa": 89, "Young's_modulus_in_GPa": 220}, "structure": {"cell": {"a": 6.072}, "sites": [["Hf", "4a", 0, 0, 0], ["Ni", "4c", 0.25, 0.25, 0.25], ["Sn", "4b", 0.5, 0.5, 0.5]], "relaxed_in": "PBE0", "starting_structure": "a calculated one from the Materials Project"}, "notes_on_the_results": {"notes": ["Elastic constants in GPa (atoms relaxed under strains of about 1%): C₁₁ = 267, C₁₂ = 76.1, C₄₄ = 84.5.", "A polycrystal, by Hill's mean: bulk modulus 140 GPa, shear modulus 88.8 GPa, Young's modulus 220 GPa, Poisson's ratio 0.24.", "Held at the hybrid's lattice and not its own, and with its atoms relaxed, r²SCAN gives a bulk modulus of 140 GPa and a shear modulus of 87.0 GPa."]}, "run_times": {"this_calculation": ["r²SCAN relaxation in a fixed cell for the elastic constants, 3 runs (3 atoms, 1,024 k-points): from 6 s (1 step) to 21 s (4 steps) on 4 vCPUs (AMD EPYC), summing to 46 s.", "PBE0 relaxation in a fixed cell for the elastic constants, 2 runs (3 atoms, 5×5×5 k-mesh): 8 s (2 steps) and 10 s (1 step) on 16 vCPUs (AMD EPYC).", "r²SCAN single point for the elastic constants, 4 runs (3 atoms): from 4 s (5×5×5 k-mesh) to 10 s (1,024 k-points) on 4 vCPUs (AMD EPYC), summing to 27 s.", "Together these used 9.7 vCPU-minutes."]}}